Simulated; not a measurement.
{"property": "formation energy and charge levels of a defect in a 2D semiconductor or insulator", "host": "monolayer WSe₂ (2H) under 2% biaxial compression", "formula": "WSe2", "defect": "an adatom of Ni", "symbol": "Ni_ad", "series": ["Adatoms on monolayer WSe₂ under 2% biaxial compression, with what is put in changing", "Ni_ad in monolayer WSe₂, with the biaxial strain changing"], "method": "Plane-wave PAW DFT in our DFT code, on a free-standing monolayer that repeats only in its plane, with no symmetry and no vibrations. r²SCAN+rVV10 made 98 rough relaxations in a cell of 48 sites at one k-point, from different sites, remade bonds, random moves and net spins, and from the lowest neutral shapes among 120 relaxations in the learned potential PET-MAD and in another. r²SCAN+rVV10 relaxed the lowest few at each charge in the main cell of 108 sites at Γ, and HSE06, which has no dispersion here, relaxed the lowest few of those, and each charge's shape at the next. r²SCAN+rVV10 also tried HSE06's lowest. rev-vdW-DF2 relaxed only r²SCAN+rVV10's lowest, or failing that HSE06's. Each of these three functionals has its own lattice, which is strained and held. Forces were brought under 0.025 eV/Å. The charges from −2 to +2 were tried. The screened hybrid is a single point on HSE06's structure. It is r²SCAN with a share of exact exchange that follows the sheet's calculated screening, from 7% at short range to 100% at long range. Spin–orbit coupling is only in the values that name it, which are single points with any moment along the normal. Each listed charge's lowest state in the main cell was tested by our DFT code's search for lower electronic states. A charged cell is corrected to a lone defect by our own form of the dielectric-slab correction (after Komsa and others, Phys. Rev. X 4, 031044), with r²SCAN+rVV10's static polarisabilities and the far atoms' potentials.", "lab_check_and_known_error": "This kind missed its lab check for levels, sites and ionisation energies, and passed it for the type of doping. The levels were measured by tunnelling in Mo and W dichalcogenides on substrates, while these sheets are free, and are themselves uncertain by 0.1 to 0.35 eV. With spin–orbit shifts added, HSE06's one-electron levels missed 21 measured depths by 0.30 eV on average (14% of the gap, against a mark of 10%), mostly by being shallower, and ordered 87% of clearly different pairs rightly. Its charge transition levels missed 12 by 0.29 eV (15%), the screened hybrid's by 0.27 (14%), and both ordered only 55% rightly. HSE06 had the measured type of doping in 24 of 26 cases, and the site, shape or spin in 10 of 14, some of them measured on thicker crystals, and two hosts' ionisation energies missed by 3% on average. Before doubtful measurements were set aside those were 25 of 29, 10 of 15 and, for three hosts, 6%. No formation energy was checked against a measurement. In r²SCAN+rVV10, and mostly in Mo and W dichalcogenides, a cell about twice as large moved formation energies and levels by 0.02 eV on average (under 1% of the mean energy or gap), though a shallow carrier's can move by 0.2. In that functional VASP repeated 49 formation energies to 0.02 eV on average (0.7% of their mean size), and 99 levels to under 0.01 eV (0.3% of the gap). In 59 cases from across this kind, a search with three times the starts found an HSE06 state that was over 0.1 eV lower (4% of a typical gap) at 10 of 195 charges, by up to 0.85 eV, though at none in a Mo or W dichalcogenide.", "definitions": "A defect counts as named while its guests stay near their sites and no other atom leaves its own by most of a bond. Other defects of the same atoms, such as swaps, weren't searched in full. Charge transition levels are thermodynamic, between the lowest shapes and spins found at each charge, and include the weakly screened energy of charging a sheet in vacuum. Of the band gaps, only the screened hybrid's and G₀W₀'s have that energy too, so a level just beyond another method's edge (a negative depth) can be inside a free sheet's gap. The screened hybrid's depths can be a few tenths of an eV too large, as its gap is mostly wider than G₀W₀'s and lacks spin–orbit coupling. A substrate or a dielectric would narrow the gap, and make donors and acceptors shallower. A carrier spreads over the cell if its mean weight on the outer half of the atoms is over 60% of that on all. A charge that is only such a carrier isn't counted, and a method that doesn't hold a charge has no value for its levels. A defect that is positive at mid-gap acts as a donor, and one that is negative as an acceptor, while a neutral one may still be a deep trap. There two charges are given where a level lies within 0.1 eV, and a neutral defect's spread carrier counts as given up. The screening length is 2π times the in-plane polarisability. One-electron levels are Kohn–Sham eigenvalues above that method's valence band, aligned by the far atoms with no charge correction. They're among the ten bands on either side of the last filled one, less those that spread over the cell. Without spin or spin–orbit coupling each holds two electrons. HSE06's solid reservoirs have r²SCAN+rVV10's cells, which are scaled to its own minimum unless they hold layers, chains or molecules. In a limit that is rich in one of the host's elements, the monolayer sets the other's, and no further compound is considered. A method in which the monolayer is unstable against its elements has no such limits. Heights count from the bent sheet, and nearest atoms are in Å from the defect's middle, with z along the normal. Moments are Hirshfeld's. A small v is a vacancy.", "notes": ["The functionals differ over magnetic metals, and HSE06 suits them least, so formation energies from metallic Ni are less sure, though the levels don't rest on that. In HSE06, r²SCAN+rVV10 and rev-vdW-DF2 that metal has 0.9, 0.7 and 0.6 μB, and a cohesion of 3.4, 4.8 and 4.9 eV an atom.", "At the charge +2, HSE06 didn't hold a further hole at the defect.", "At the charge -1, HSE06 didn't hold a further electron at the defect.", "At the charge -2, HSE06 didn't hold a further electron at the defect."], "host_values": {"lattice_constants_Å": {"HSE06": [3.221], "r²SCAN+rVV10": [3.233], "rev-vdW-DF2": [3.238]}, "bonds_in_HSE06_Å": {"W–Se": [2.51]}, "band_gap_eV": {"HSE06": 2.15, "screened hybrid": 2.67, "r²SCAN+rVV10": 1.77, "rev-vdW-DF2": 1.55, "r²SCAN+rVV10 with spin–orbit coupling": 1.42}, "valence_band_from_the_vacuum_eV": {"HSE06": -5.4, "screened hybrid": -5.7, "r²SCAN+rVV10": -5.26, "rev-vdW-DF2": -5.24, "r²SCAN+rVV10 with spin–orbit coupling": -5.03}, "static_screening_length_in_r²SCAN+rVV10_Å": 43.5, "formation_energy_eV_per_formula_unit": {"HSE06": -1.9, "r²SCAN+rVV10": -1.58, "rev-vdW-DF2": -1.44}}, "formation_energy_when_neutral_eV": {"from fcc Ni": {"HSE06": 2.13, "r²SCAN+rVV10": 2.36, "rev-vdW-DF2": 2.19}}, "energy_released_as_the_free_neutral_atom_joins_the_sheet_eV": {"HSE06": 1.23, "r²SCAN+rVV10": 2.48, "rev-vdW-DF2": 2.68}, "charge_with_the_Fermi_level_at_mid_gap": {"HSE06": "0", "screened hybrid": "0", "r²SCAN+rVV10": "0", "rev-vdW-DF2": "0"}, "charges_stable_within_the_gap": {"HSE06": [1, 0], "screened hybrid": [1, 0]}, "charge_transition_levels": [{"transition": "(+1/0)", "from_the_vacuum_eV": {"HSE06": -4.76, "screened hybrid": -5.24, "r²SCAN+rVV10": -5.41, "rev-vdW-DF2": -5.52, "r²SCAN+rVV10 with spin–orbit coupling": -5.38}, "above_the_valence_band_eV": {"HSE06": 0.65, "screened hybrid": 0.45, "r²SCAN+rVV10": -0.14, "rev-vdW-DF2": -0.28, "r²SCAN+rVV10 with spin–orbit coupling": -0.35}, "below_the_conduction_band_eV": {"HSE06": 1.5, "screened hybrid": 2.21, "r²SCAN+rVV10": 1.91, "rev-vdW-DF2": 1.83, "r²SCAN+rVV10 with spin–orbit coupling": 1.77}}], "agreement_of_the_methods": "HSE06, r²SCAN+rVV10 and rev-vdW-DF2 agree on the sign of the formation energy from the elements, and span 0.23 eV, or 10% of the largest. HSE06, screened hybrid, r²SCAN+rVV10 and rev-vdW-DF2 agree on its charge at mid-gap. From the vacuum, the 4 functionals' (+1/0) levels span 0.76 eV, or 35% of HSE06's gap.", "states": [{"charge": 1, "method": "HSE06", "net_spin_μB": 1, "structure": "One Ni lies 1.30 Å beyond the sheet's outer plane of atoms, in line with a site of W along the normal, with 3 Se at 2.33 (×2) and 2.36 Å and 1 W at 2.95 Å.", "largest_moments_μB": ["Ni 0.94"], "Bader_charges_e": ["Ni +0.53"], "one_electron_levels_in_the_gap_eV": {"HSE06": ["1.66: up, empty, 37% on W, 32% on Se, 31% on Ni", "1.75: down, empty, 39% on W, 34% on Se, 27% on Ni", "1.82: down, empty, 35% on Ni, 35% on W, 30% on Se"], "r²SCAN+rVV10 with spin–orbit coupling": ["0.08: empty", "1.13: empty", "1.22: empty"]}, "charge_correction_eV": 0.85, "nearest_atoms": ["Ni 0.00 0.00 3.03", "Se -0.04 1.95 1.74", "Se 1.67 -1.01 1.74", "Se -1.72 -0.99 1.76", "W -0.02 -0.01 0.09"]}, {"charge": 0, "method": "HSE06", "net_spin_μB": 0, "structure": "One Ni lies 0.99 Å beyond the sheet's outer plane of atoms, in line with a site of W along the normal, with 3 Se at 2.20 Å and 1 W at 2.63 Å.", "Bader_charges_e": ["Ni +0.13"], "one_electron_levels_in_the_gap_eV": {"HSE06": [], "r²SCAN+rVV10 with spin–orbit coupling": []}, "nearest_atoms": ["Ni 0.00 0.00 2.74", "Se 0.00 1.98 1.78", "Se 1.72 -0.99 1.78", "Se -1.72 -0.99 1.78", "W 0.00 0.00 0.11", "Se -3.24 1.87 1.73", "Se 3.24 1.87 1.73", "Se 0.00 -3.74 1.73"], "next_states_found": [{"higher_by_eV": {"HSE06": 0.5}, "net_spin_μB": 2, "structure": "One Ni lies 1.52 Å beyond the sheet's outer plane of atoms, in line with a site of W along the normal, with 3 Se at 2.42 (×2) and 2.44 Å and 1 W at 3.19 Å."}]}], "lowest_neutral_shapes_of_the_search": [{"method": "r²SCAN+rVV10, roughly, in the small cell", "above_the_lowest_eV": 0.0, "net_spin_μB": 0, "structure": "One Ni lies 0.96 Å beyond the sheet's outer plane of atoms, in line with a site of W along the normal, with 3 Se at 2.19 Å and 1 W at 2.61 Å."}, {"method": "r²SCAN+rVV10, roughly, in the small cell", "above_the_lowest_eV": 0.63, "net_spin_μB": 0, "structure": "One Ni lies 0.35 Å beyond the sheet's outer plane of atoms, in a hollow, with 3 Se at 2.12 Å and 3 W at 2.74 Å."}, {"method": "r²SCAN+rVV10, roughly, in the small cell", "above_the_lowest_eV": 1.05, "net_spin_μB": 2, "structure": "One Ni lies 1.27 Å beyond the sheet's outer plane of atoms, in line with a site of W along the normal, with 3 Se at 2.30 (×2) and 2.32 Å and 1 W at 2.93 Å."}, {"method": "r²SCAN+rVV10, roughly, in the small cell", "above_the_lowest_eV": 1.33, "net_spin_μB": 2, "structure": "One Ni lies 1.60 Å beyond the sheet's outer plane of atoms, in a hollow, with 3 Se at 2.44 (×2) and 2.46 Å."}], "run_times": ["r²SCAN+rVV10 single point in our DFT code (48 atoms): 22 s on 4 vCPUs (AMD EPYC).", "r²SCAN+rVV10 rough relaxations of the search, up to eight in turn, in our DFT code, 17 runs (49 atoms): 140 to 6,278 s each on 4 vCPUs (AMD EPYC 9755).", "relaxations with a learned potential, and not DFT (49 atoms): 4 s on one shared H100.", "relaxations with the learned potential PET-MAD, and not DFT (49 atoms): 59 s on 16 vCPUs (Intel Xeon).", "r²SCAN+rVV10 single point in our DFT code, 4 runs (108 to 109 atoms): 72 to 251 s each on 16 vCPUs (Intel Xeon, Intel Xeon 6975P-C).", "r²SCAN+rVV10 relaxation in our DFT code, 8 runs (109 atoms): 107 to 386 s each on 16 vCPUs (AMD EPYC 9755, Intel Xeon 6975P-C, Intel Xeon Platinum 8259CL, Intel Xeon Platinum 8488C).", "HSE06 single point in our DFT code (108 atoms): 206 s on 16 vCPUs (Intel Xeon).", "HSE06 relaxation in our DFT code, 7 runs (109 atoms): 13 to 30 s each on one H100.", "HSE06 search for a lower electronic state in our DFT code, 2 runs (109 atoms): 84 to 86 s each on one H100.", "r²SCAN+rVV10 search for a lower electronic state in our DFT code, 2 runs (109 atoms): 689 to 824 s each on 16 vCPUs (AMD EPYC 9755, Intel Xeon 6975P-C).", "screened hybrid single point in our DFT code (108 atoms): 26 s on one H100.", "screened hybrid single point with a search for a lower electronic state in our DFT code, 2 runs (109 atoms): 47 to 192 s each on one H100.", "rev-vdW-DF2 single point in our DFT code (108 atoms): 39 s on 16 vCPUs (Intel Xeon).", "rev-vdW-DF2 relaxation with a search for a lower electronic state in our DFT code, 2 runs (109 atoms): 101 to 297 s each on 16 vCPUs (AMD EPYC 9755, Intel Xeon 6975P-C).", "r²SCAN+rVV10 spin–orbit single point in our DFT code (108 atoms): 21 s on one H100.", "r²SCAN+rVV10 spin–orbit single point with a search for a lower electronic state in our DFT code, 2 runs (109 atoms): 22 to 78 s each on one H100."]}